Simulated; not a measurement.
{"formula": "Cu2HgSiTe3S", "space_group": "Cm", "property": "point defect", "of": {"defect": "Mg on Cu's site"}, "method": {"name": "HSE06 supercell at one k-point, with the atoms held where r²SCAN+rVV10 left them after a search in PBEsol, and corrected for its size", "program": "VASP 6.6.1, with our DFT code for the band gap and the permittivities, and pydefect 0.10.1 for the correction"}, "notes": ["Only the nearest neighbours are listed, so longer bonds may be left out.", "A shallow level's depth isn't the hybrid's own, since the model takes its mass and permittivity from the study in r²SCAN.", "The remaining notes are on the crystal's structure and ground state.", "r²SCAN+rVV10 puts Cu's and Ag's filled d levels too high, so such a compound's gap is typically 0.6 to 1.1 eV too narrow, and can close."], "caution": "Some of these results are doubtful; see the notes after them.", "structure": {"cell": {"a": 8.411, "b": 8.466, "c": 7.002, "beta": 125.91}, "sites": [["Cu", "4b", 0, 0.2233, 0], ["Hg", "2a", 0.5018, 0, 0.4775], ["Si", "2a", 0.0093, 0, 0.455], ["Te", "2a", 0.6353, 0, 0.1895], ["Te", "4b", 0.1296, 0.2261, 0.7465], ["S", "2a", 0.0992, 0, 0.2227]], "relaxed_in": "r²SCAN+rVV10", "starting_structure": "a calculated one from the Open Quantum Materials Database"}, "values": {"host_band_gap_eV": 0.79, "stable_charges": [1, 0], "transition_levels": [{"charges": "+1/0", "above_valence_band_eV": 0.78, "below_conduction_band_eV": 0.01, "kind": "shallow donor"}]}, "ground_state": {"method": "r²SCAN+rVV10", "program": "our DFT code", "energy_above_hull_meV_per_atom": 45, "magnetic_order": "none"}, "notes_on_the_results": {"notes": ["Charges from +1 to −1 were calculated, in a supercell of 48 atoms whose images lie 11.0 Å apart. There, at one mean-value k-point, away from Γ, VASP relaxed ten defect structures with PBEsol, and then, with r²SCAN+rVV10, the best at each charge that the defect held. A relaxation stops, often at its first step in the second functional, once it is predicted to gain under 4 meV more in the first or 8 meV in the second, and that gain is counted. One that runs out of steps may have up to 50 meV left. The size correction (after Kumagai and Oba) uses a static permittivity of 12.1 to 16.6 by axis, from our DFT code's perturbation theory with r²SCAN. That functional gives this crystal a direct gap of only 0.38 eV, so the permittivity is a rough one, from a coarse k-mesh that avoids the points of high symmetry.", "VASP then ran HSE06 on two of the defect's structures and on the perfect cell, with the atoms held. Those are the states that were stable in r²SCAN or might become so, and the hybrid hasn't tested any other charge. The valence-band top is the perfect cell's highest level, moved by r²SCAN's step from its k-point to the true top, and the gap of 0.8 eV is HSE06's by our DFT code. These values leave out spin–orbit coupling, which narrows the ground state's gap by 0.06 eV.", "As the Fermi level rises through the gap, the defect's charge goes from +1 to 0. (+1/0) is shallow: no deeper state of its electron was found, and a hydrogen-like model with a calculated band mass of 0.18 free-electron masses binds it by roughly 0.012 eV. No negative state was found to be stable in the gap.", "Counting from the valence-band top, the study from r²SCAN+rVV10's energies, in the same gap, has (+1/0) shallow, about 0.012 eV from the conduction-band bottom by a hydrogen-like model.", "At a charge of +1, it has 1 S at 2.43 Å and 3 Te at 2.73 to 2.77 Å, where Cu had 1 S at 2.27 Å and 3 Te at 2.56 to 2.60 Å.", "In HSE06 some of the charge is in a band at a charge of 0, so that state is left out.", "At a charge of −1 the extra electrons spread widely from each of the search's usual starting structures that settled in PBEsol, whose conduction band lies too low. So four distorted starting structures were relaxed again at a k-point where that band lies 0.42 eV higher. The lowest structure that kept those electrons localised wasn't the best at that charge back at the usual k-point. A DX centre isn't ruled out.", "These further numbers aren't settled. A state at a charge of 0 isn't counted, since some of the charge is in a band. If it is counted, then by HSE06's own states, at +1 and 0, (+1/0) lies 0.54 eV inside the conduction band. The energy of so spread an electron depends on the cell. At its one k-point, the perfect crystal's lowest empty level lies 0.80 eV above the conduction-band bottom, and the electron gains up to 0.11 eV by exchange with itself."], "on_the_method": {"known_error": "Twenty donors' levels were 0.13 eV from measured ones on average, but the eight deeper than 0.1 eV were 0.3 off and the worst 1.2."}}, "run_times": {"this_property": ["Our DFT code, r²SCAN single point, 2 runs (8 atoms): 10 s (48 k-points) and 29 s (200 k-points) on 4 vCPUs (AMD EPYC).", "Our DFT code, r²SCAN single point with band energies (8 atoms, 120 k-points, bands at 172 k-points): 16 s on 16 vCPUs (AMD EPYC).", "Our DFT code, r²SCAN single point with band energies (8 atoms, 120 k-points, bands at 10 k-points): 18 s on 4 vCPUs (AMD EPYC).", "Our DFT code, HSE06 single point with band energies, 2 runs (8 atoms, 75 k-points): 2.0 min (bands at 2 k-points) and 2.6 min (bands at 5 k-points) on 16 vCPUs (AMD EPYC).", "Our DFT code, HSE06 single point (8 atoms, 75 k-points): 38 s on 16 vCPUs (AMD EPYC).", "Our DFT code, r²SCAN single point with band energies (8 atoms, 100 k-points, bands at 4 k-points): 21 s on 4 vCPUs (Intel Xeon Platinum 8488C).", "Our DFT code, r²SCAN DFPT permittivity and Born charges with their ground state (8 atoms, 45 k-points): 9.5 min on 4 vCPUs (Intel Xeon 6975P-C).", "Our DFT code, r²SCAN DFPT Γ-point phonons with their ground state (8 atoms, 45 k-points): 36 min on 4 vCPUs (AMD EPYC 9R45).", "pydefect, finite-size charge corrections, 11 runs: 2 to 4 s each on 4 vCPUs, summing to 31 s.", "Its runs, timed or not, include those on the perfect crystal, and the semilocal search for the defect's structures."]}}